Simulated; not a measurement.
{"formula": "Y6BiSb2Se3", "space_group": "C2/m", "property": "Mössbauer parameters", "of": {"nucleus": "121Sb"}, "method": {"name": "r²SCAN+rVV10", "program": "dft", "known_error": "In our tests its isomer shifts missed 16 measured ones by 0.5 mm/s on average, and its quadrupole couplings missed 83 measured ones of various elements, three of them Sb's, by 10% in the median."}, "notes": ["The parameters are for atoms at rest. Velocities are for the γ ray of 37.13 keV. The coupling is eQVzz, for the ground level's tabulated quadrupole moment Q of −543 mb (Stone, IAEA, INDC(NDS)-0833, 2021).", "The isomer shift is against InSb, from the density at the nucleus by a straight line that is fitted to the measured shifts of 16 sites. In our tests that line put InSb itself at +0.47 mm/s, and not at zero. How well it ranks similar crystals hasn't been tested.", "Spin–orbit coupling is left out, which can move the gradients at and beside Bi and Sb. In our tests it moved some heavy elements' by next to nothing, and Bi's in Bi₂Se₃ by over half."], "structure": {"cell": {"a": 18.425, "b": 4.237, "c": 8.453, "beta": 102.98}, "sites": [["Y", "4i", 0.1648, 0, 0.5888], ["Y", "4i", 0.1713, 0, 0.0789], ["Y", "4i", 0.4978, 0, 0.2617], ["Bi", "2a", 0, 0, 0], ["Sb", "4i", 0.3334, 0, 0.667], ["Se", "2c", 0, 0, 0.5], ["Se", "4i", 0.3341, 0, 0.1672]], "relaxed_in": "r²SCAN+rVV10", "starting_structure": "a calculated one from the Alexandria database"}, "values": {"sites": {"Sb": {"isomer_shift_mm_per_s": 1.69, "quadrupole_coupling_mm_per_s": -1.05, "Vzz_1e21_V_per_m2": 2.39, "asymmetry": 0.0, "Vzz_axis": "at 51° to its shortest bond (to Y)"}}}, "ground_state": {"method": "r²SCAN+rVV10", "program": "dft", "energy_above_hull_meV_per_atom": 13, "magnetic_order": "none"}, "notes_on_the_results": {"notes": ["By Löwdin's projections, Sb's valence shell holds 1.49 s and 4.00 p electrons, of which the p orbital along the axis of Vzz holds 1.34 electrons, and the two across it 1.33 each on average. These counts move charge from anions to cations, so they compare only between sites with like neighbours, and to about 0.03 electron. In our tests an imbalance of under 0.2 electron followed the gradient poorly. In a few test crystals an s electron was worth about −19 mm/s of shift, and a p electron +1."]}, "run_times": {"this_property": ["r²SCAN+rVV10 single point with electric field gradients, 2 runs (12 atoms): 19 s (288 k-points) and 35 s (648 k-points) on 16 vCPUs (AMD EPYC).", "r²SCAN+rVV10 single point (12 atoms, 288 k-points): 25 s on 16 vCPUs (AMD EPYC).", "Together these used 21 vCPU-minutes."]}}